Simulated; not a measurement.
{"formula": "YSc2", "space_group": "C2/m", "property": "plasma frequency and Fermi velocity", "method": {"name": "r²SCAN", "program": "The DFT code and BoltzTraP2 26.3.1", "known_error": "In our tests on 28 metals, its plasma frequencies missed the measured ones by 13% in the median and were mostly too high, most of all in the magnets Fe and FeSn, at 1.7 and 2.6 times the measured."}, "notes": ["BoltzTraP2 interpolated the bands from 1260 irreducible k-points. The sums over the Fermi surface are at 300 K, without spin–orbit coupling. The plasma frequency is Drude's, unscreened. All electrons are taken to have one mean free path λ, which isn't calculated. Correlations that make electrons heavier are left out.", "These are the figures of the magnetic order that is given, and can change much with that order.", "The remaining notes are on the crystal's structure and ground state.", "r²SCAN can give a metal moments that are too large, or that the real one lacks, and can choose the wrong order."], "structure": {"cell": {"a": 12.384, "b": 3.439, "c": 8.072, "beta": 104.71}, "sites": [["Y", "4i", 0.1854, 0, 0.143], ["Sc", "4i", 0.1338, 0, 0.5276], ["Sc", "4i", 0.4688, 0, 0.2076]], "relaxed_in": "r²SCAN", "starting_structure": "a calculated one from the Alexandria database"}, "values": {"plasma_frequency_eV": 1.78, "rms_fermi_velocity_1e5_m_per_s": 2.14, "resistivity_times_mean_free_path_1e-16_ohm_m2": 34.2, "lowest_plasma_frequency_eV": 1.23, "highest_plasma_frequency_eV": 2.41, "resistivity_times_mean_free_path_along_best_axis_1e-16_ohm_m2": 18.8, "resistivity_times_mean_free_path_along_worst_axis_1e-16_ohm_m2": 68.0}, "ground_state": {"method": "r²SCAN", "program": "dft", "energy_above_hull_meV_per_atom": 38, "magnetic_order": "antiferromagnetic"}, "notes_on_the_results": {"notes": ["The plasma frequency is 2.41 eV along b, 1.47 at 21° from [101] and 1.23 at 3° from [10−1], with a root mean square of 1.78. On their own k-mesh, these sums have 0.73 states per eV and atom at the Fermi level.", "The resistivity times λ is 18.8 × 10⁻¹⁶ Ω m² along b, 50.5 at 18° from [101] and 68.0 at 7° from [10−1], with a harmonic mean of 34.2."]}, "run_times": {"this_property": ["r²SCAN single point with band energies, 8 runs (12 atoms, 288 k-points, spin-polarised): from 36 s (bands at 64 k-points) to 2.0 min (bands at 320 k-points) on 16 vCPUs (AMD EPYC), summing to 11 min.", "BoltzTraP2, band interpolation and Boltzmann transport, 4 runs (12 atoms, 22 bands): from 4 s (466 irreducible k-points) to 10 s (1,260 irreducible k-points) on 4 vCPUs (AMD EPYC), summing to 25 s.", "Together these used 3.1 vCPU-hours."]}}